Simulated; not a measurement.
{"formula": "K6HF5", "space_group": "C2/m", "property": "effective masses", "method": {"name": "r²SCAN without spin–orbit coupling or phonons, as the bare bands' conductivity masses, averaged over each edge's carriers at 300 K", "program": "The DFT code and BoltzTraP2 26.3.1", "known_error": "We have no test on bands as narrow as its holes', whose masses depend strongly on the functional, and whose real carriers often hop as small polarons, while in our tests the electrons' masses of 12 semiconductors were 8% off HSE06's."}, "notes": ["A carrier's mass is the harmonic mean over directions.", "The distance to the next band is the least at one k-point, among the states within 0.1 eV of the edge.", "A density-of-states mass gives the effective density of states at 300 K, and can lie under the conductivity mass where a band isn't parabolic.", "Coordinates of k are in the reciprocal axes of the conventional cell.", "The remaining notes are on the crystal's structure and ground state.", "The gap in r²SCAN is typically 20 to 30% too narrow, by our tests."], "values": {"electron_mass_mₑ": 1.8, "electron_masses_by_direction_mₑ": {"at 15° from a": 1.6, "along b": 1.8, "at 15° from the normal to the ab plane": 2.2}, "electron_density_of_states_mass_mₑ": 1.9, "effective_density_of_conduction_states_at_300_K_per_cm3": 6.4e+19, "conduction_bottom_at": "Γ", "distance_to_the_next_conduction_band_eV": 1.25, "hole_mass_mₑ": 24, "hole_masses_by_direction_mₑ": {"at 5° from [10−1]": 20, "along b": 23, "at 5° from [101]": 29}, "hole_density_of_states_mass_mₑ": 21, "effective_density_of_valence_states_at_300_K_per_cm3": 2.3e+21, "valence_top_at": "near k = (0.4, 1, −0.22)", "distance_to_the_next_valence_band_eV": 2.56}, "structure": {"cell": {"a": 6.565, "b": 11.37, "c": 6.564, "beta": 109.49}, "sites": [["K", "4i", 0.2551, 0, 0.7451], ["K", "8j", 0.2456, 0.33, 0.7474], ["H", "2a", 0, 0, 0], ["F", "2d", 0, 0.5, 0.5], ["F", "4g", 0, 0.3332, 0], ["F", "4h", 0, 0.1661, 0.5]], "relaxed_in": "r²SCAN", "starting_structure": "a calculated one from the Alexandria database"}, "ground_state": {"method": "r²SCAN", "program": "dft", "energy_above_hull_meV_per_atom": 2, "magnetic_order": "none"}, "run_times": {"this_property": ["r²SCAN single point with band energies, 4 runs (12 atoms, 36 k-points): from 6 s (bands at 88 k-points) to 23 s (bands at 299 k-points) on 16 vCPUs, summing to 44 s.", "r²SCAN single point with band energies (12 atoms, 36 k-points, bands at 1 k-point): 10 s on 4 vCPUs (Intel Xeon).", "BoltzTraP2, band interpolation and Boltzmann transport (12 atoms, 2 bands, 347 irreducible k-points): 3 s on 4 vCPUs (AMD EPYC).", "Together these used 13 vCPU-minutes."]}}